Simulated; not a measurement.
{"formula": "Tl2TcI4Br2", "space_group": "C2/m", "property": "band gap and magnetic moments under pressure", "method": {"name": "r²SCAN+rVV10, from cells of slightly less and more volume with the shape and atoms relaxed, at 0 K", "program": "dft", "known_error": "In our tests of r²SCAN on nine mostly stiff crystals without moments, the gap's dE/d ln V was on average 1.0 eV from the measured one and its dE/dP 7 meV per GPa, though a soft crystal's error per GPa can be many times that, and those tests say nothing of a magnet's slopes."}, "notes": ["The slopes leave out spin–orbit coupling, which can change them.", "The remaining notes are on the crystal's structure and ground state.", "Without a U, the gap in r²SCAN+rVV10 of a compound with moments on an open d shell can be several times too narrow.", "With spin–orbit coupling a gap in r²SCAN+rVV10 is usually too narrow, so it needn't be nearer the real one than the gap without.", "r²SCAN+rVV10 can choose the wrong magnetic order, or give one to a crystal that really has none."], "caution": "Some of these results are doubtful; see the notes after them.", "structure": {"cell": {"a": 12.617, "b": 7.814, "c": 7.967, "beta": 128.19}, "sites": [["Tl", "4i", 0.2493, 0, 0.7193], ["Tc", "2a", 0, 0, 0], ["I", "8j", 0.0337, 0.2455, 0.793], ["Br", "4i", 0.2487, 0, 0.2998]], "relaxed_in": "r²SCAN+rVV10", "starting_structure": "a calculated one from the Alexandria database"}, "values": {"gap_slope_with_pressure_meV_per_GPa": -54.1, "gap_slope_with_log_volume_eV": 1.1, "least_direct_gap_slope_with_log_volume_eV": 1.08, "log_moment_slope_with_log_volume": 0.24, "hydrostatic_bulk_modulus_GPa": 20.4}, "ground_state": {"method": "r²SCAN+rVV10", "program": "dft", "energy_above_hull_meV_per_atom": 0, "band_gap_eV": 1.05, "band_gap_with_spin_orbit_eV": 0.95, "magnetic_order": "antiferromagnetic"}, "notes_on_the_results": {"notes": ["With 2% less and more volume (steps of 0.02 in ln V), and the shape and atoms relaxed, in the same magnetic order, the pressure changes by +0.43 and −0.38 GPa, which is a bulk modulus of 20.4 GPa. Each 1% of volume changes a by 0.43%, b by 0.28% and c by 0.21%, and the angles too.", "The r²SCAN+rVV10 gap changes by −24 meV when squeezed and by +21 meV when stretched, so dE/d ln V is 1.10 eV and dE/dP is −54.1 meV per GPa.", "The gap stays direct, so the least direct gap has nearly the same slope.", "The integral of the spin density's size, which is 0.37 μB per atom, changes by −0.50% when squeezed and by +0.46% when stretched, so d ln m/d ln V is 0.24.", "Its elastic constants didn't settle whether the structure is mechanically stable, and these results are for it with its symmetry kept."]}, "run_times": {"this_property": ["r²SCAN+rVV10 relaxation in a fixed cell, 9 runs (18 atoms, 72 k-points, spin-polarised): from 38 s (1 step) to 2.7 min (4 steps) on 16 vCPUs, summing to 14 min.", "r²SCAN+rVV10 single point with band energies, 3 runs (18 atoms, 72 k-points, bands at 48 k-points, spin-polarised): 45 to 54 s each on 16 vCPUs (Intel Xeon), summing to 2.5 min.", "Together these used 4.3 vCPU-hours."]}}